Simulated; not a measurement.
{"property": "binding energies and charge levels of a defect pair", "host": "β-Ga₂O₃", "formula": "Ga2O3", "space_group": "C2/m", "defect": "Zn on a site of Ga next to a vacancy of O", "symbol": "Zn_Ga–v_O", "method": "The defects' values and the gaps are calculated by DFT, and not measured. The main ones are the hybrid HSE06's, with PBE0's and r²SCAN's beside them where those were obtained. The program is the DFT code, a plane-wave PAW code, at 420 eV, with one mean-value k-point in each supercell. In every functional the cell is held at r²SCAN's lattice, and the host's sites and the distances between them are r²SCAN's. At each charge r²SCAN relaxed many starts in the small cell (sites, bonds made or broken, spins and random moves), and the best of those in the main cell. HSE06 then relaxed the best few at the charges that might be stable, with further starts where a carrier might settle on one atom. PBE0, whose gap is wider, relaxed HSE06's lowest states again. Charged cells have Kumagai and Oba's correction (Phys. Rev. B 89, 195205), by our own code, with the static permittivity. Band edges are the perfect crystal's in the same functional, a hybrid's from a coarse mesh plus r²SCAN's change to a fine one, and they aren't shifted to the measured gap. As a check of the size, r²SCAN's lowest structures were relaxed again in the large cell. There is no spin–orbit coupling, dispersion term or vibrational energy. Each run's spin is collinear and fixed. Open shells with no net spin were tried only on dangling bonds in a covalent crystal, or where some moments had turned over by themselves. Holes on separate anions were mostly tried only with parallel spins, so their net spin is undecided.", "known_error": "Against 60 measured levels of pairs, most of them in Si and none a deep one in an oxide, this method's HSE06 missed by 0.09 eV on average and by at most 0.42, so close levels or spins may be in the wrong order, and 14 of the 60 came out metastable or at or beyond a band's edge. Against 18 measured binding energies HSE06 missed by 0.21 eV on average and by at most 0.74, nearly always binding too strongly. Other functionals' values weren't checked against measurements. Levels in wide-gap oxides and nitrides are probably less sure, since they move with the share of exact exchange. The large cell moved about 95% of r²SCAN's levels and bindings by 0.09 eV or less, though it tends to move a layered host's further. Searching 61 defects again, with three times the random moves, found a lower state in HSE06 for 5 of them, by 0.2 to 0.5 eV, and at 7 of 183 stable charges.", "definitions": "The two parts are nearest neighbours of their kinds of site, and an interstitial lies beside its partner or on an atom beside it. A binding energy is the separate parts' energy less the pair's, so it's positive where they attract. At a fixed charge the parts share it in the cheapest way that their counted states allow, which may leave a hole (h⁺) or an electron (e⁻) to the crystal. At a given Fermi level each has its own stable charge, and electrons come and go at that level. A neutral defect is the lowest of its neutral state and its charged ones with their carriers given to the crystal, at the band's edge or self-trapped. Each charge has the lowest sites, shape and spin that were found for it, so a level may join states on unlike sites. Levels are thermodynamic. Stable charges, structures and unlabelled values are HSE06's. A level at or just beyond an edge is of a localised state, and may lie inside the real gap, above all where HSE06's is too narrow. Another functional's values are for the same charges, from its own valence band, and may lie outside its own gap. They're left out where no such state was obtained in it, or its lowest isn't counted. A state isn't counted if a carrier has over 30% of its weight spread on the far half of the atoms, so shallow, hydrogen-like levels are missing, and such a donor or acceptor shows as charged across the gap. Nor is one in which the host breaks down at an extreme charge, by joining its anions with more holes than the parts bring or by further atoms leaving their sites, though most that have a milder charge's shape do count, as do most pairs with v_O at +2. Such states weren't searched in full. A state's energy is its cell's less the perfect cell's, with its electrons exchanged at the valence band's top and no reservoir for its atoms. Its nearest atoms are in Å from its middle. An atom's moment is the spin in its share of the cell, which can be a neighbour's dangling bond's. A small v is a vacancy.", "band_gap_eV": {"HSE06": 4.18, "PBE0": 4.9, "r2SCAN": 3.03}, "binding_energies": {"at_fixed_charge": [{"reaction": "Zn_Ga(-1) + v_O(+2) → Zn_Ga–v_O(+1)", "binding_eV": {"HSE06": 1.31, "PBE0": 1.32, "r2SCAN": 1.37, "r2SCAN_in_the_large_cell": 1.4}}, {"reaction": "Zn_Ga(-1) + v_O(0) → Zn_Ga–v_O(-1)", "binding_eV": {"HSE06": 0.51, "PBE0": 0.51, "r2SCAN": 0.52, "r2SCAN_in_the_large_cell": 0.53}}], "by_fermi_level_in_HSE06": [{"fermi_level": "the host's own trapped hole's", "reaction": "Zn_Ga(+1) + v_O(+2) + 2 e⁻ → Zn_Ga–v_O(+1)", "binding_eV": {"HSE06": 0.14}}, {"fermi_level": "mid-gap", "reaction": "Zn_Ga(-1) + v_O(+2) → Zn_Ga–v_O(+1)", "binding_eV": {"HSE06": 1.31}}, {"fermi_level": "the conduction band's bottom", "reaction": "Zn_Ga(-1) + v_O(0) → Zn_Ga–v_O(-1)", "binding_eV": {"HSE06": 0.51}}], "between_neutral_defects_in_HSE06": {"binding_eV": {"HSE06": 2.1}, "with_their_carriers_in_the_crystal": []}}, "stable_charges_in_HSE06": [1, -1], "charge_transition_levels": [{"transition": "(+1/-1)", "above_valence_band_eV": {"HSE06": 3.15, "PBE0": 3.54, "r2SCAN": 2.22, "r2SCAN_in_the_large_cell": 2.22}, "below_conduction_band_in_HSE06_eV": 1.03}], "levels_of_metastable_charges_between": [{"transition": "(+1/0)", "above_valence_band_eV": {"HSE06": 3.75, "r2SCAN": 2.76}, "below_conduction_band_in_HSE06_eV": 0.44}, {"transition": "(0/-1)", "above_valence_band_eV": {"HSE06": 2.56, "r2SCAN": 1.69}, "below_conduction_band_in_HSE06_eV": 1.62}], "parts_alone": {"Zn_Ga": {"stable_charges_in_HSE06": [1, 0, -1], "charge_transition_levels": [{"transition": "(+1/0)", "above_valence_band_eV": {"HSE06": 0.67, "PBE0": 1.05, "r2SCAN": -0.02, "r2SCAN_in_the_large_cell": -0.01}, "below_conduction_band_in_HSE06_eV": 3.51}, {"transition": "(0/-1)", "above_valence_band_eV": {"HSE06": 0.98, "PBE0": 1.36, "r2SCAN": 0.4, "r2SCAN_in_the_large_cell": 0.41}, "below_conduction_band_in_HSE06_eV": 3.21}]}, "v_O": {"stable_charges_in_HSE06": [2, 0], "charge_transition_levels": [{"transition": "(+2/0)", "above_valence_band_eV": {"HSE06": 2.75, "PBE0": 3.14, "r2SCAN": 1.8, "r2SCAN_in_the_large_cell": 1.79}, "below_conduction_band_in_HSE06_eV": 1.43}], "levels_of_metastable_charges_between": [{"transition": "(+2/+1)", "above_valence_band_eV": {"HSE06": 3.31, "PBE0": 3.69, "r2SCAN": 2.27, "r2SCAN_in_the_large_cell": 2.26}, "below_conduction_band_in_HSE06_eV": 0.88}, {"transition": "(+1/0)", "above_valence_band_eV": {"HSE06": 2.2, "PBE0": 2.58, "r2SCAN": 1.32, "r2SCAN_in_the_large_cell": 1.31}, "below_conduction_band_in_HSE06_eV": 1.98}]}}, "states": [{"method": "HSE06", "charge": 1, "stable_for_fermi_levels_eV": [0.0, 3.15], "net_spin_μB": 0, "structure": "One Zn lies 0.60 Å from a 4-fold site of Ga, with 3 O at 1.84 to 1.86 Å. A 3-fold site of O is empty, 2.43 Å from the Zn.", "energy_eV": {"HSE06": 1031.064}, "of_which_Kumagai_Oba_correction_eV": 0.075, "nearest_atoms": ["Zn 0.33 0.00 1.17", "O 1.20 -1.59 0.80", "O 1.19 1.59 0.82", "O -1.30 0.01 2.05", "Ga 0.10 -1.71 -2.54", "Ga 0.09 1.72 -2.53", "O 0.22 0.00 -3.61"], "next_state_found": {"method": "HSE06", "higher_by_eV": {"HSE06": 0.26}, "net_spin_μB": 0, "structure": "One Ga lies between the sites, with 4 O at 1.81 to 1.98 Å. One Zn lies on a 4-fold site of Ga, with 4 O at 1.85 to 1.99 Å. A 4-fold site of Ga is empty, 1.19 Å from the Ga and 3.85 Å from the Zn. A 4-fold site of O is empty, 3.05 Å from the Ga and 5.72 Å from the Zn. The two empty sites are 1.87 Å apart. Those two atoms are 2.67 Å apart."}}, {"method": "HSE06", "charge": 0, "stable_for_fermi_levels_eV": null, "net_spin_μB": 1, "structure": "One Zn lies on a 6-fold site of Ga, with 5 O at 1.96 to 2.16 Å. A 3-fold site of O is empty, 2.07 Å from the Zn. Its largest moments, in μB, are 0.48 on Ga.", "energy_eV": {"HSE06": 1034.809}, "of_which_Kumagai_Oba_correction_eV": 0}, {"method": "HSE06", "charge": -1, "stable_for_fermi_levels_eV": [3.15, 4.18], "net_spin_μB": 0, "structure": "One Zn lies on a 6-fold site of Ga, with 5 O at 1.98 to 2.16 Å. A 3-fold site of O is empty, 2.04 Å from the Zn. Of the host's other atoms, these have drawn together: Ga–Ga from 3.04 to 2.51 Å.", "energy_eV": {"HSE06": 1037.372}, "of_which_Kumagai_Oba_correction_eV": 0.201, "nearest_atoms": ["Zn 1.01 0.00 0.15", "Ga -1.93 1.26 -0.43", "Ga -1.93 -1.26 -0.43", "O 1.26 1.57 -1.02", "O 1.26 -1.57 -1.02", "O 2.90 0.00 0.93", "O 0.75 1.57 1.61", "O 0.75 -1.57 1.61"], "next_state_found": {"method": "HSE06", "higher_by_eV": {"HSE06": 0.35}, "net_spin_μB": 0, "structure": "One Zn lies on a 4-fold site of Ga, with 3 O at 1.96 to 2.02 Å and 1 Ga at 2.52 Å. A 3-fold site of O is empty, 1.56 Å from the Zn."}}], "search": {"charges_tried": [-3, -2, -1, 0, 1, 2], "r2SCAN_relaxations_in_the_small_cell": 326, "r2SCAN_relaxations_in_the_main_cell": 27, "HSE06_relaxations": 16}, "host_crystal": {"lattice": "relaxed in r²SCAN", "primitive_cell_Å": ["0.0000 3.0389 0.0000", "-1.3883 0.0000 5.6397", "6.1273 -1.5195 0.0024"], "atoms_Å": ["Ga 0.7000 0.0000 1.6630", "Ga 4.0390 1.5195 3.9792", "Ga 3.9246 0.0000 1.0480", "Ga 0.8144 1.5195 4.5941", "O 1.1667 0.0000 3.4363", "O 3.5723 1.5195 2.2059", "O 2.0360 0.0000 0.3591", "O 2.7030 1.5195 5.2830", "O 5.0319 0.0000 4.2674", "O -0.2929 1.5195 1.3748"], "static_permittivity_in_r2SCAN_xx_yy_zz": [10.2, 10.4, 12.2], "supercells": {"small": {"atoms": 80, "nearest_image_Å": 9.5}, "main": {"atoms": 170, "nearest_image_Å": 12.6, "matrix": [[-2, -2, -1], [-4, 1, 0], [1, -1, -2]], "k_point": [0.23, -0.188, -0.083]}, "large": {"atoms": 340, "nearest_image_Å": 16.3}}}, "notes_on_the_results": {"notes_with_values_in_HSE06_unless_they_name_another_method": ["In HSE06 the host traps a hole by itself, 0.24 eV from the band's edge, so a further one that a defect holds no more than 0.05 eV deeper isn't counted."]}, "run_times": ["search of many r²SCAN relaxations, four at a time, in the small cell, 10 runs (79 to 80 atoms): 618 to 1,475 s each on 16 vCPUs (AMD EPYC).", "r²SCAN relaxation, in the main cell, 33 runs: 52 to 238 s each on 8 vCPUs (AMD EPYC).", "HSE06 band edges, in the primitive cell (10 atoms): 16 s on 32 vCPUs (AMD EPYC).", "r²SCAN band edges, in the primitive cell, 2 runs (10 atoms): 4 to 44 s each on 32 vCPUs (AMD EPYC).", "HSE06 relaxation, in the main cell, 17 runs: 7 to 23 s each on one H100.", "r²SCAN relaxation, in the large cell: 58 s on 32 vCPUs (AMD EPYC).", "r²SCAN relaxation, in the large cell, 3 runs: 6 to 10 s each on one H100.", "PBE0 relaxation, in the main cell, 4 runs: 6 to 13 s each on one H100.", "PBE0 band edges, in the primitive cell (10 atoms): 13 s on 32 vCPUs (AMD EPYC)."]}